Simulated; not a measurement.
{"formula": "PtS", "space_group": "P4_2/mmc", "property": "the gap and the moments in a hybrid functional", "method": {"name": "a hybrid functional, starting from the crystal as relaxed in r²SCAN", "program": "dft", "settings": {"hybrid": "r2SCAN0"}, "run_in": "r²SCAN0", "as_run": ["The DFT code calculated the crystal as relaxed in r²SCAN, with no atom moved, in r²SCAN0, which has 25% exact exchange at every range, with the rest of exchange and correlation from r²SCAN."], "in_general": "Bands and any moments are made self-consistent in the hybrid from the ground state's magnetic order, with atoms held and without spin–orbit coupling. The less a crystal screens, the more exact exchange it needs. In our tests against 125 nonmagnetic solids' measured gaps, HSE06 was mostly nearer where PBE0 gave under 5 eV, which averaged 0.5 too wide. PBE0 was nearer above. Beyond 6.5 eV both fell short. The DFT code gives the levels and the moments, and our own scripts find the band edges among them."}, "notes": ["The DFT code calculated the crystal as relaxed in r²SCAN, with no atom moved, in r²SCAN0, which has 25% exact exchange at every range, with the rest of exchange and correlation from r²SCAN."], "structure": {"cell": {"a": 3.495, "c": 6.112}, "sites": [["Pt", "2c", 0, 0.5, 0], ["S", "2e", 0, 0, 0.25]], "relaxed_in": "r²SCAN", "starting_structure": "a measured one from the Crystallography Open Database"}, "values": {"band_gap_by_r²SCAN0_in_eV": 2.54}, "notes_on_the_results": {"notes": ["Band gap (r²SCAN0): 2.54 eV, indirect, from M to a point near k = (0.26, 0, 0.5). The least direct gap is 2.72 eV, at M. r²SCAN's own gap is 0.79 eV, and direct. Here k is in the reciprocal axes of the conventional cell."]}, "run_times": {"this_calculation": ["r²SCAN0 single point (4 atoms, 216 k-points): 8 s on 16 vCPUs (AMD EPYC).", "r²SCAN0 single point with band energies (4 atoms, 216 k-points, bands at 3 k-points): 12 s on 16 vCPUs (AMD EPYC).", "Together these used 5.3 vCPU-minutes."]}}